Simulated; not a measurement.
{"property": "core-level binding energies and their shifts (XPS)", "surface": "hydroxylated α-Al₂O₃(0001), with 5.1 terminal OH and 5.1 bridging OH per nm²", "species": "NH3 (ammonia), after a reaction on the surface. It has become NH4 (with H from the slab, with no bond to the surface). Within the slab 1 O–H bond opened.", "structure_from": "r²SCAN+rVV10 in our DFT code relaxed it, after a search with a learned potential. That search was for the whole adsorbate and met this product on the way, so other products may lie lower, and the barrier to it wasn't calculated. In that functional it lies at -1.87 eV from the clean slab and the free adsorbate.", "series": ["Core levels of the products of the adsorption of the hydrides of C, N, O and F on hydroxylated α-Al₂O₃(0001), with 5.1 terminal OH and 5.1 bridging OH per nm², changing the element", "Core levels of the products of the adsorption of NHx on hydroxylated α-Al₂O₃(0001), with 5.1 terminal OH and 5.1 bridging OH per nm², changing the number of H", "Core levels of the products of the adsorption of NH3 on α-Al₂O₃(0001), changing how the surface is ended"], "slab": "The slab was cut from the bulk crystal, with 4 Al–O₃–Al layers, of which the lowest is held. Water was split on it, at places that were sought with the learned potential PET-MAD and ranked in r²SCAN+rVV10. Its back has the same ending, which is held too. Here its cell has 31 H, 98 O, 56 Al and N in all, on 1.37 nm², which makes 0.73 of the added species per nm².", "definition": "A binding energy is the energy that takes one electron out of that atom's core shell, with the other electrons relaxed and the nuclei held, as in the main line of an X-ray photoelectron spectrum (XPS). It counts from the clean face's vacuum level, with the substrate's own lines held where they are on the clean face, as spectra are aligned in practice. A measured spectrum counts from the sample's Fermi level, and so lies several eV lower, so it's the distances between the lines here, the substrate's included, that compare with one. A shift is this line less the other, so that a positive one is a higher binding energy. Its initial-state part is the change in the depth of the shell's Kohn–Sham level without a hole, and its final-state part is the rest, which is negative where the hole is better screened. Satellites, multiplets and vibrations are left out.", "method": "Plane-wave PAW DFT in VASP 6.6.1, in r²SCAN, HSE06 and PBEsol, all on that one structure, with a cutoff of 450 eV, real-space projectors, Gaussian smearing of 0.05 eV, the Γ point, and the Coulomb kernel cut off across the vacuum. The PAW files are H, O, Al_GW and N_GW. Each energy is the difference of two self-consistent total energies, with and without the hole (ΔSCF). The hole is spherical and has no spin, and the rest of the core is frozen. The runs have no spin. The electron leaves the slab. Our own classical correction turns the thin slab, with a hole in every cell, into a thick solid with one hole. It treats the hole as a charge in a layered dielectric (after Komsa and Pasquarello, Phys. Rev. Lett. 110, 095505, 2013), whose permittivity is the slab's own answer to a field in r²SCAN. With a hole the bands' fillings are held, with few or no empty bands, so VASP's warnings of too few bands and of their order are expected. The energy is minimised until a step gains under 3 meV, or for at most 16 steps (twice, if those still gain over 30), in PBEsol from the ground state's orbitals, and then in each other functional from the last one's. That aims at the state which grows out of the ground state, though where the hole pulls an empty level down, electrons can drift into it. Charges are Bader's, from critic2, and count the hole's own. They're only a rough guide to a shift, since a hole makes its atom's basin swell, and the border between two atoms of one element moves easily. So a species' gain of Bader electrons overstates what the hole draws from the slab, most of all where its atom is bonded to the surface. A bond here is a distance within about 0.4 Å of the sum of two covalent radii.", "scale": "The calculation gives only differences, so each functional is made to match one measured line of each element, which no shift depends on: N 1s at 405.52 eV in NH3 gas (as given by Jana and Herbert, 2023); O 1s at 539.9 eV in H2O gas (as given by Ozaki et al., 2016); Al 2p3/2 at 72.7 eV from the Fermi level in aluminium (as given by Preobrajenski et al., 2021), with HSE06 made to match r²SCAN on AlCl3 gas instead. ", "known_errors": "Our lab check was on OH, water and small molecules on oxides, half of them on TiO₂. r²SCAN missed 14 measured shifts between two lines of one element in one sample by 0.30 eV on average, or 11% of their mean size (HSE06 by 0.31 eV and PBEsol by 0.29 eV), and by 1.1 at most, and had the right sign in 14 of the 14 of 0.2 eV or more. It missed 4 distances between lines of unlike elements by 0.34 eV on average, or 0.16% (HSE06 by 0.26 eV and PBEsol by 0.53 eV), and by 0.5 at most. That met our own marks. The scale of Al is set in a metallic crystal, and carries over to other materials less well. On such scales r²SCAN's binding energies of gases were off from measurements by -0.1 to +0.1 eV for Sn, -1.2 to -0.3 eV for Ti, -1.1 to -0.3 eV for Cr, +0.3 to +0.4 eV for Fe and +0.2 to +0.9 eV for Co (at most 0.3%), and no other element was tested. A distance between such a line and another element's has that error too, and shifts between like compounds should be surer. On the molecules by which we chose the PAW files, r²SCAN's shifts differed on average from those of all-electron PySCF, whose whole core relaxes, by 0.04 eV for N (1%; 8 molecules; 0.02 eV in the final-state part alone), 0.03 eV for O (2%; 8 molecules; 0.05 eV in the final-state part alone) and 0.15 eV for Al (6%; 6 molecules; 0.09 eV in the final-state part alone). In tests on a few insulators and semiconductors, a line moved by 0.03 eV on average and 0.16 at most with the holes twice as far apart, at the same coverage (21 holes, in PBEsol); by 0.03 eV on average and 0.10 at most with a thicker slab (9 holes, in PBEsol); by 0.01 eV on average and 0.08 at most with a finer k-mesh (15 holes, in PBEsol); by 0.03 eV on average and 0.13 at most with a cutoff of 600 eV and exact projectors (9 holes, in r²SCAN). Between our thin slabs of one compound, the distance of the substrate's own lines from each other varies by up to about 0.4 eV (0.7 in SrTiO₃). No shift of a surface species from a free molecule was checked against measurements, and such a one also has the error of the face's vacuum level. The lines are for this coverage, and include the field of the species in the other cells. In three PBEsol tests outside metals, a quarter of the coverage moved a line by 0.14 to 0.37 eV, or 14 to 27% of the species' change to the vacuum level. A line also depends on its structure: bonds 0.02 Å shorter moved one molecule's Hf 4f by 0.22 eV.", "substrate": {"about": "Its own lines are of a hole on one atom near the clean slab's middle, which is only 6 Å under its outermost atoms, moved by their initial-state shifts to the mean of that element's atoms there.", "binding_energy_eV": {"Al 2p3/2": {"r²SCAN": 79.81, "HSE06": 79.76, "PBEsol": 79.46}, "O 1s": {"r²SCAN": 536.52, "HSE06": 536.49, "PBEsol": 536.51}}, "electronic_permittivity_in_the_slab's_middle_in_r²SCAN": 3.1, "change_of_the_vacuum_level_from_the_clean_face's_in_r²SCAN_eV": -0.84}, "lines": [{"line": "N 1s", "atom": "N1", "which_is": "N in NH4 (which has no bond to the surface), bonded to 4 H", "atoms_like_it_with_itself": 1, "bond_lengths_ang": {"H": [1.03, 1.03, 1.04, 1.04]}, "hydrogen_bonds": ["donated to O, 2.11 Å from the H", "donated to O, 2.26 Å from the H", "donated to O, 1.91 Å from the H", "donated to O, 1.80 Å from the H", "donated to O, 1.76 Å from the H"], "height_over_the_clean_face's_outermost_heavy_atom_ang": 0.3, "binding_energy_eV": {"r²SCAN": 407.03, "HSE06": 407.15, "PBEsol": 406.76}, "shifts": [{"from": "free NH3's N bonded to 3 H", "eV": {"r²SCAN": 1.51, "HSE06": 1.63, "PBEsol": 1.25}, "initial-state_part_in_r²SCAN_eV": 3.03, "final-state_part_in_r²SCAN_eV": -1.52}], "in_r²SCAN": {"bader_charge_without_and_with_the_hole_e": [-1.35, -1.42], "species'_gain_of_bader_electrons_with_the_hole": 0.22, "correction_for_the_hole's_images_already_included_eV": 2.6}}, {"line": "O 1s", "atom": "O2", "which_is": "surface O bonded to 3 Al", "atoms_like_it_with_itself": 1, "bond_lengths_ang": {"Al": [1.75, 1.8, 1.88]}, "hydrogen_bonds": ["accepted from N, 2.26 Å from the H"], "height_over_the_clean_face's_outermost_heavy_atom_ang": -2.4, "binding_energy_eV": {"r²SCAN": 536.06, "HSE06": 536.04, "PBEsol": 536.08}, "shifts": [{"from": "the substrate's own line", "eV": {"r²SCAN": -0.46, "HSE06": -0.45, "PBEsol": -0.43}, "initial-state_part_in_r²SCAN_eV": -0.7, "final-state_part_in_r²SCAN_eV": 0.24}], "in_r²SCAN": {"bader_charge_without_and_with_the_hole_e": [-1.66, -0.93], "correction_for_the_hole's_images_already_included_eV": 2.34}}], "agreement_of_the_functionals": {"shifts_whose_sign_they_agree_on": 2, "shifts_whose_sign_they_disagree_on": 0, "their_mean_span": "0.21 eV, or 21% of the shifts' mean size"}, "clean_face's_top_atoms'_binding_energies_in_r²SCAN_eV": ["O bonded to H and Al, 0.0 Å deep: 537.04", "O bonded to H and 3 Al, 2.2 Å deep: 539.09", "O bonded to 3 Al, 2.4 Å deep: 536.26"], "structure": {"about": "In Å, with z along the outward normal. The atoms with lines are numbered, and the rest of the species and the slab's nearest atoms follow.", "cell_ang": [[12.576, 0.0, 0.0], [-6.288, 10.891, 0.0], [0.0, 0.0, 23.0]], "atoms": ["N1 0.00 0.00 0.00", "O2 1.31 -0.63 -2.66", "H -0.08 0.07 -1.02", "H -0.62 0.73 0.37", "H -0.32 -0.96 0.23", "H 1.01 0.16 0.20", "Al 2.61 0.38 -2.07", "O 2.66 0.48 -0.32", "Al 1.71 -2.17 -3.51", "O -0.93 -2.59 -0.25", "Al -0.10 -0.11 -3.78", "O -1.82 2.06 -0.28", "O -0.35 1.41 -2.63", "O -1.26 -1.07 -2.65", "H 3.34 -0.03 0.13", "H -0.60 -3.34 0.24", "O 0.29 -1.67 -4.81", "H -2.37 2.67 0.22", "O 2.77 -1.20 -4.83", "O 1.03 1.06 -4.82", "O 0.58 -3.30 -2.69", "O 3.28 -2.63 -2.72", "Al -0.85 -2.62 -1.99", "Al -1.83 2.07 -2.01", "O 2.36 2.02 -2.70", "O 4.15 -0.18 -2.70", "Al 0.81 2.43 -3.54", "Al 4.31 -1.63 -3.90", "Al 2.57 0.44 -5.63", "O -3.16 0.92 -2.53"]}, "run_times": ["the ground state of a slab in VASP, in PBEsol and then r²SCAN and then HSE06, with its answer to a field (186 atoms): 1,874 s on 16 vCPUs (Intel Xeon).", "a core hole of a slab in VASP, in PBEsol and then r²SCAN and then HSE06, 2 runs (186 atoms): 1,229 to 1,412 s each on 16 vCPUs (Intel Xeon)."]}